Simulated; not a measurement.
{"series": "ZrO2 with 4 X on cation sites, in a cell of 32 formula units, as a (001) film at 0% strain", "what_changes": "the element X", "about": "These values are gathered from the members' own records, and the series may have further members that aren't given here. A pair of members is compared in the methods that have both. The methods disagree on it if two put it in opposite orders, each by more than any stated margin, and it's otherwise too close to tell if one is within that margin. Signs are counted likewise. A percentage is null where the mean size is within the margin. Agreement between methods doesn't show that they're right.", "quantities": [{"quantity": "the monoclinic (P2₁/c) phase's energy over that of the polar phase in the film's named orientation, in meV per formula unit", "methods_and_checks": ["DFT, from structures that the learned potential PET-MAD proposed. Each semilocal functional has its own relaxations, and any other method is a single point on those of r²SCAN+rVV10. A film is a bulk cell, strained from its own composition's stress-free polar phase. This phase takes its lowest orientation on that plane in r²SCAN+rVV10, while the polar one that it's set against isn't turned. The other methods mostly keep that orientation, which needn't be their lowest. The nearest checks against measurements follow, for r²SCAN+rVV10. The tetragonal phase's energy over the monoclinic's at 0 K, against the heats of that change in hot HfO2 and ZrO2: 28% too high on 2 values (mark 30%); the change is 98% off. This missed our marks. Whether the dopants with which one lab found a high remanent polarisation (Y, La, Sr, Ba, Nd, Sm and Er) favour polar over monoclinic HfO2, at 6.25%, more than those with a low one (Al, Ga, In, Mg, Co and Ni): 42 of 42 pairs go the right way. This met our marks. The order within either group wasn't tested. Which way HfO2's phases move with more Y, Sr, Ba, Mg or Ce, against experiment: 5 of 6 go the right way. This met our marks. The wrong one is Mg's."], "members": [{"member": "Ce", "r²SCAN+rVV10": -3.0, "r²SCAN": -16.6, "PBEsol": -20.7, "LDA": -6.4, "HSE06": -28.2}, {"member": "Ti", "r²SCAN+rVV10": -31.9, "r²SCAN": -38.0, "PBEsol": -50.8, "LDA": -41.6, "HSE06": -49.1}], "agreement": {"margin": 2.0, "all methods": {"on_each_member's_sign": {"agree": 2, "disagree": 0}, "on_each_pair's_order": {"agree": 1, "disagree": 0}}, "r²SCAN against r²SCAN+rVV10": {"on_each_member's_sign": {"agree": 2, "disagree": 0}, "on_each_pair's_order": {"agree": 1, "disagree": 0}, "mean_difference": -9.85, "mean_absolute_difference_as_percent_of_the_mean_size": 56.4, "mean_absolute_difference_in_changes_between_members_as_percent_of_their_mean_size": 26.0}, "PBEsol against r²SCAN+rVV10": {"on_each_member's_sign": {"agree": 2, "disagree": 0}, "on_each_pair's_order": {"agree": 1, "disagree": 0}, "mean_difference": -18.3, "mean_absolute_difference_as_percent_of_the_mean_size": 104.9, "mean_absolute_difference_in_changes_between_members_as_percent_of_their_mean_size": 4.2}, "LDA against r²SCAN+rVV10": {"on_each_member's_sign": {"agree": 2, "disagree": 0}, "on_each_pair's_order": {"agree": 1, "disagree": 0}, "mean_difference": -6.55, "mean_absolute_difference_as_percent_of_the_mean_size": 37.5, "mean_absolute_difference_in_changes_between_members_as_percent_of_their_mean_size": 21.8}, "HSE06 against r²SCAN+rVV10": {"on_each_member's_sign": {"agree": 2, "disagree": 0}, "on_each_pair's_order": {"agree": 1, "disagree": 0}, "mean_difference": -21.2, "mean_absolute_difference_as_percent_of_the_mean_size": 121.5, "mean_absolute_difference_in_changes_between_members_as_percent_of_their_mean_size": 27.7}}}, {"quantity": "the tetragonal (P4₂/nmc) phase's energy over that of the polar phase in the film's named orientation, in meV per formula unit", "methods_and_checks": ["DFT, from structures that the learned potential PET-MAD proposed. Each semilocal functional has its own relaxations, and any other method is a single point on those of r²SCAN+rVV10. A film is a bulk cell, strained from its own composition's stress-free polar phase. This phase takes its lowest orientation on that plane in r²SCAN+rVV10, while the polar one that it's set against isn't turned. The other methods mostly keep that orientation, which needn't be their lowest. The nearest checks against measurements follow, for r²SCAN+rVV10. The tetragonal phase's energy over the monoclinic's at 0 K, against the heats of that change in hot HfO2 and ZrO2: 28% too high on 2 values (mark 30%); the change is 98% off. This missed our marks. Whether the dopants with which one lab found a high remanent polarisation (Y, La, Sr, Ba, Nd, Sm and Er) favour polar over monoclinic HfO2, at 6.25%, more than those with a low one (Al, Ga, In, Mg, Co and Ni): 42 of 42 pairs go the right way. This met our marks. The order within either group wasn't tested. Which way HfO2's phases move with more Y, Sr, Ba, Mg or Ce, against experiment: 5 of 6 go the right way. This met our marks. The wrong one is Mg's."], "members": [{"member": "Ce", "r²SCAN+rVV10": 13.4, "r²SCAN": 17.6, "PBEsol": 11.9, "LDA": -2.4, "HSE06": 20.3}, {"member": "Ti", "note": "Its own record lists a doubt. Of the Hf and Zr that could have eight bonds in the tetragonal cell, fewer keep them in r²SCAN (54%) and PBEsol (54%) than in r²SCAN+rVV10 (82%). So that cell has distorted there, and part of the difference between the functionals is one of structure.", "r²SCAN+rVV10": 8.0, "PBEsol": 10.1, "LDA": 10.3, "HSE06": 3.0}]}, {"quantity": "the best-oriented polar phase's energy over that of the polar phase in the film's named orientation, in meV per formula unit", "methods_and_checks": ["DFT, from structures that the learned potential PET-MAD proposed. Each semilocal functional has its own relaxations, and any other method is a single point on those of r²SCAN+rVV10. A film is a bulk cell, strained from its own composition's stress-free polar phase. This phase takes its lowest orientation on that plane in r²SCAN+rVV10, while the polar one that it's set against isn't turned. The other methods mostly keep that orientation, which needn't be their lowest. The nearest checks against measurements follow, for r²SCAN+rVV10. The tetragonal phase's energy over the monoclinic's at 0 K, against the heats of that change in hot HfO2 and ZrO2: 28% too high on 2 values (mark 30%); the change is 98% off. This missed our marks. Whether the dopants with which one lab found a high remanent polarisation (Y, La, Sr, Ba, Nd, Sm and Er) favour polar over monoclinic HfO2, at 6.25%, more than those with a low one (Al, Ga, In, Mg, Co and Ni): 42 of 42 pairs go the right way. This met our marks. The order within either group wasn't tested. Which way HfO2's phases move with more Y, Sr, Ba, Mg or Ce, against experiment: 5 of 6 go the right way. This met our marks. The wrong one is Mg's."], "members": [{"member": "Ce", "r²SCAN+rVV10": 0.0, "r²SCAN": 0.0, "PBEsol": 0.0, "LDA": 0.0, "HSE06": 0.0}, {"member": "Ti", "r²SCAN+rVV10": 0.0, "r²SCAN": 0.0, "PBEsol": 0.0, "LDA": 0.0, "HSE06": 0.0}], "agreement": {"margin": 2.0, "all methods": {"on_each_member's_sign": {"agree": 0, "disagree": 0, "too_close_to_tell": 2}, "on_each_pair's_order": {"agree": 0, "disagree": 0, "too_close_to_tell": 1}}, "r²SCAN against r²SCAN+rVV10": {"on_each_member's_sign": {"agree": 0, "disagree": 0, "too_close_to_tell": 2}, "on_each_pair's_order": {"agree": 0, "disagree": 0, "too_close_to_tell": 1}, "mean_difference": 0.0, "mean_absolute_difference_as_percent_of_the_mean_size": null, "mean_absolute_difference_in_changes_between_members_as_percent_of_their_mean_size": null}, "PBEsol against r²SCAN+rVV10": {"on_each_member's_sign": {"agree": 0, "disagree": 0, "too_close_to_tell": 2}, "on_each_pair's_order": {"agree": 0, "disagree": 0, "too_close_to_tell": 1}, "mean_difference": 0.0, "mean_absolute_difference_as_percent_of_the_mean_size": null, "mean_absolute_difference_in_changes_between_members_as_percent_of_their_mean_size": null}, "LDA against r²SCAN+rVV10": {"on_each_member's_sign": {"agree": 0, "disagree": 0, "too_close_to_tell": 2}, "on_each_pair's_order": {"agree": 0, "disagree": 0, "too_close_to_tell": 1}, "mean_difference": 0.0, "mean_absolute_difference_as_percent_of_the_mean_size": null, "mean_absolute_difference_in_changes_between_members_as_percent_of_their_mean_size": null}, "HSE06 against r²SCAN+rVV10": {"on_each_member's_sign": {"agree": 0, "disagree": 0, "too_close_to_tell": 2}, "on_each_pair's_order": {"agree": 0, "disagree": 0, "too_close_to_tell": 1}, "mean_difference": 0.0, "mean_absolute_difference_as_percent_of_the_mean_size": null, "mean_absolute_difference_in_changes_between_members_as_percent_of_their_mean_size": null}}}, {"quantity": "the polar phase's gap, in eV", "methods_and_checks": ["DFT, from structures that the learned potential PET-MAD proposed. Each semilocal functional has its own relaxations, and any other method is a single point on those of r²SCAN+rVV10. A film is a bulk cell, strained from its own composition's stress-free polar phase. The gap counts a defect's level. The nearest checks against measurements follow. The HSE06 gap, against a film of Hf0.5Zr0.5O2: 6% too high on 1 value (mark 10%). This met our marks."], "members": [{"member": "Ce", "r²SCAN+rVV10": 2.3, "r²SCAN": 2.27, "PBEsol": 2.03, "LDA": 2.08, "HSE06": 3.87}, {"member": "Ti", "r²SCAN+rVV10": 3.35, "r²SCAN": 3.38, "PBEsol": 2.95, "LDA": 2.96, "HSE06": 4.61}], "agreement": {"margin": 0.03, "all methods": {"on_each_member's_sign": {"agree": 2, "disagree": 0}, "on_each_pair's_order": {"agree": 1, "disagree": 0}}, "r²SCAN against r²SCAN+rVV10": {"on_each_member's_sign": {"agree": 2, "disagree": 0}, "on_each_pair's_order": {"agree": 1, "disagree": 0}, "mean_difference": 0.0, "mean_absolute_difference_as_percent_of_the_mean_size": 1.1}, "PBEsol against r²SCAN+rVV10": {"on_each_member's_sign": {"agree": 2, "disagree": 0}, "on_each_pair's_order": {"agree": 1, "disagree": 0}, "mean_difference": -0.335, "mean_absolute_difference_as_percent_of_the_mean_size": 11.9, "mean_absolute_difference_in_changes_between_members_as_percent_of_their_mean_size": 12.4}, "LDA against r²SCAN+rVV10": {"on_each_member's_sign": {"agree": 2, "disagree": 0}, "on_each_pair's_order": {"agree": 1, "disagree": 0}, "mean_difference": -0.305, "mean_absolute_difference_as_percent_of_the_mean_size": 10.8, "mean_absolute_difference_in_changes_between_members_as_percent_of_their_mean_size": 16.2}, "HSE06 against r²SCAN+rVV10": {"on_each_member's_sign": {"agree": 2, "disagree": 0}, "on_each_pair's_order": {"agree": 1, "disagree": 0}, "mean_difference": 1.42, "mean_absolute_difference_as_percent_of_the_mean_size": 50.1, "mean_absolute_difference_in_changes_between_members_as_percent_of_their_mean_size": 29.5}}}, {"quantity": "the barrier to uniform reversal by the tetragonal structure, in meV per formula unit", "methods_and_checks": ["DFT, from structures that the learned potential PET-MAD proposed. Each semilocal functional has its own relaxations, and any other method is a single point on those of r²SCAN+rVV10. A film is a bulk cell, strained from its own composition's stress-free polar phase. A barrier is its top over the starting state, so it leaves out the larger climb from any lower structure on the way. Barriers have no measured values. The nearest checks against measurements follow, for r²SCAN+rVV10. The steepest slope of a uniform reversal's energy against its polarisation, on the route where it's least, against the coercive fields along c of (111) HfO2 films with Ce, Y or Zr: 7.7 times as large on 5 values (mark 50%). This missed our marks. Films switch by nuclei and moving walls."], "members": [{"member": "Ce", "r²SCAN+rVV10": 25.6, "r²SCAN": 25.7, "PBEsol": 23.6, "LDA": 19.5, "HSE06": 25.5}, {"member": "Ti", "note": "Its own record lists a doubt. In r²SCAN the band by the tetragonal structure settled on another way than in r²SCAN+rVV10, so its top (23.5 meV per formula unit) isn't counted as this route's barrier.", "r²SCAN+rVV10": 38.3, "PBEsol": 37.7, "LDA": 42.4, "HSE06": 34.1}], "agreement": {"margin": 2.0, "all methods": {"on_each_member's_sign": {"agree": 2, "disagree": 0}, "on_each_pair's_order": {"agree": 1, "disagree": 0}}, "PBEsol against r²SCAN+rVV10": {"on_each_member's_sign": {"agree": 2, "disagree": 0}, "on_each_pair's_order": {"agree": 1, "disagree": 0}, "mean_difference": -1.3, "mean_absolute_difference_as_percent_of_the_mean_size": 4.1, "mean_absolute_difference_in_changes_between_members_as_percent_of_their_mean_size": 11.0}, "LDA against r²SCAN+rVV10": {"on_each_member's_sign": {"agree": 2, "disagree": 0}, "on_each_pair's_order": {"agree": 1, "disagree": 0}, "mean_difference": -1.0, "mean_absolute_difference_as_percent_of_the_mean_size": 16.0, "mean_absolute_difference_in_changes_between_members_as_percent_of_their_mean_size": 80.3}, "HSE06 against r²SCAN+rVV10": {"on_each_member's_sign": {"agree": 2, "disagree": 0}, "on_each_pair's_order": {"agree": 1, "disagree": 0}, "mean_difference": -2.15, "mean_absolute_difference_as_percent_of_the_mean_size": 6.7, "mean_absolute_difference_in_changes_between_members_as_percent_of_their_mean_size": 32.3}}}, {"quantity": "the barrier to uniform reversal across the cation planes, in meV per formula unit", "methods_and_checks": ["DFT, from structures that the learned potential PET-MAD proposed. Each semilocal functional has its own relaxations, and any other method is a single point on those of r²SCAN+rVV10. A film is a bulk cell, strained from its own composition's stress-free polar phase. A barrier is its top over the starting state, so it leaves out the larger climb from any lower structure on the way. Barriers have no measured values. The nearest checks against measurements follow, for r²SCAN+rVV10. The steepest slope of a uniform reversal's energy against its polarisation, on the route where it's least, against the coercive fields along c of (111) HfO2 films with Ce, Y or Zr: 7.7 times as large on 5 values (mark 50%). This missed our marks. Films switch by nuclei and moving walls."], "members": [{"member": "Ce", "r²SCAN+rVV10": 131.9, "r²SCAN": 145.2, "PBEsol": 137.9, "LDA": 136.1, "HSE06": 166.0}, {"member": "Ti", "r²SCAN+rVV10": 107.1, "r²SCAN": 125.9, "PBEsol": 109.0, "LDA": 102.7, "HSE06": 142.5}], "agreement": {"margin": 2.0, "all methods": {"on_each_member's_sign": {"agree": 2, "disagree": 0}, "on_each_pair's_order": {"agree": 1, "disagree": 0}}, "r²SCAN against r²SCAN+rVV10": {"on_each_member's_sign": {"agree": 2, "disagree": 0}, "on_each_pair's_order": {"agree": 1, "disagree": 0}, "mean_difference": 16.0, "mean_absolute_difference_as_percent_of_the_mean_size": 13.4, "mean_absolute_difference_in_changes_between_members_as_percent_of_their_mean_size": 22.2}, "PBEsol against r²SCAN+rVV10": {"on_each_member's_sign": {"agree": 2, "disagree": 0}, "on_each_pair's_order": {"agree": 1, "disagree": 0}, "mean_difference": 3.95, "mean_absolute_difference_as_percent_of_the_mean_size": 3.3, "mean_absolute_difference_in_changes_between_members_as_percent_of_their_mean_size": 16.5}, "LDA against r²SCAN+rVV10": {"on_each_member's_sign": {"agree": 2, "disagree": 0}, "on_each_pair's_order": {"agree": 1, "disagree": 0}, "mean_difference": -0.1, "mean_absolute_difference_as_percent_of_the_mean_size": 3.6, "mean_absolute_difference_in_changes_between_members_as_percent_of_their_mean_size": 34.7}, "HSE06 against r²SCAN+rVV10": {"on_each_member's_sign": {"agree": 2, "disagree": 0}, "on_each_pair's_order": {"agree": 1, "disagree": 0}, "mean_difference": 34.8, "mean_absolute_difference_as_percent_of_the_mean_size": 29.1, "mean_absolute_difference_in_changes_between_members_as_percent_of_their_mean_size": 5.2}}}, {"quantity": "the barrier on the lowest free path found, in meV per formula unit", "methods_and_checks": ["DFT, from structures that the learned potential PET-MAD proposed. Each semilocal functional has its own relaxations, and any other method is a single point on those of r²SCAN+rVV10. A film is a bulk cell, strained from its own composition's stress-free polar phase. A barrier is its top over the starting state, so it leaves out the larger climb from any lower structure on the way. On a free path the rows of atoms needn't reverse in step, so its barrier depends on the cell's size. The main method is r²SCAN+rVV10. The other methods have only the saddle that is highest in the main one. Barriers have no measured values. The nearest checks against measurements follow, for r²SCAN+rVV10. The steepest slope of a uniform reversal's energy against its polarisation, on the route where it's least, against the coercive fields along c of (111) HfO2 films with Ce, Y or Zr: 7.7 times as large on 5 values (mark 50%). This missed our marks. Films switch by nuclei and moving walls."], "members": [{"member": "Ce", "r²SCAN+rVV10": 22.7, "r²SCAN": 23.1, "PBEsol": 20.7, "LDA": 15.6, "HSE06": 23.0}, {"member": "Ti", "note": "Its own record lists a doubt. On the free path HSE06 has only a point at the r²SCAN+rVV10 top, and is much lower there. Its own top may lie elsewhere on that path and be higher.", "r²SCAN+rVV10": 16.8, "r²SCAN": 12.0, "PBEsol": 19.4, "LDA": 22.5, "HSE06": 8.8}], "agreement": {"margin": 2.0, "all methods": {"on_each_member's_sign": {"agree": 2, "disagree": 0}, "on_each_pair's_order": {"agree": 0, "disagree": 1}}, "r²SCAN against r²SCAN+rVV10": {"on_each_member's_sign": {"agree": 2, "disagree": 0}, "on_each_pair's_order": {"agree": 1, "disagree": 0}, "mean_difference": -2.2, "mean_absolute_difference_as_percent_of_the_mean_size": 13.2, "mean_absolute_difference_in_changes_between_members_as_percent_of_their_mean_size": 88.1}, "PBEsol against r²SCAN+rVV10": {"on_each_member's_sign": {"agree": 2, "disagree": 0}, "on_each_pair's_order": {"agree": 0, "disagree": 0, "too_close_to_tell": 1}, "mean_difference": 0.3, "mean_absolute_difference_as_percent_of_the_mean_size": 11.6, "mean_absolute_difference_in_changes_between_members_as_percent_of_their_mean_size": 78.0}, "LDA against r²SCAN+rVV10": {"on_each_member's_sign": {"agree": 2, "disagree": 0}, "on_each_pair's_order": {"agree": 0, "disagree": 1}, "mean_difference": -0.7, "mean_absolute_difference_as_percent_of_the_mean_size": 32.4, "mean_absolute_difference_in_changes_between_members_as_percent_of_their_mean_size": 216.9}, "HSE06 against r²SCAN+rVV10": {"on_each_member's_sign": {"agree": 2, "disagree": 0}, "on_each_pair's_order": {"agree": 1, "disagree": 0}, "mean_difference": -3.85, "mean_absolute_difference_as_percent_of_the_mean_size": 21.0, "mean_absolute_difference_in_changes_between_members_as_percent_of_their_mean_size": 140.7}}}, {"quantity": "the polarisation that reverses by the tetragonal structure, in μC/cm²", "methods_and_checks": ["DFT, from structures that the learned potential PET-MAD proposed. Each semilocal functional has its own relaxations, and any other method is a single point on those of r²SCAN+rVV10. A film is a bulk cell, strained from its own composition's stress-free polar phase. The nearest checks against measurements follow, for r²SCAN+rVV10. The polarisation by the tetragonal route, against spontaneous ones inferred from Y-doped HfO2 films: 12% off on 3 values (mark 20%). This met our marks. That polarisation, against √3 times the remanent one of (111) HfO2 films with Ce, Y or Zr: 2.1 times as large on 5 values (mark 20%); the changes are 46% off; 2 of 2 go the right way. This missed our marks. A remanent value counts only the part of a film that is polar and switches."], "members": [{"member": "Ce", "r²SCAN+rVV10": 47.6, "r²SCAN": 45.6, "PBEsol": 47.9, "LDA": 49.1}, {"member": "Ti", "r²SCAN+rVV10": 51.3, "r²SCAN": 45.5, "PBEsol": 53.2, "LDA": 57.5}], "agreement": {"margin": 0.3, "all methods": {"on_each_member's_sign": {"agree": 2, "disagree": 0}, "on_each_pair's_order": {"agree": 0, "disagree": 0, "too_close_to_tell": 1}}, "r²SCAN against r²SCAN+rVV10": {"on_each_member's_sign": {"agree": 2, "disagree": 0}, "on_each_pair's_order": {"agree": 0, "disagree": 0, "too_close_to_tell": 1}, "mean_difference": -3.9, "mean_absolute_difference_as_percent_of_the_mean_size": 7.9, "mean_absolute_difference_in_changes_between_members_as_percent_of_their_mean_size": 102.7}, "PBEsol against r²SCAN+rVV10": {"on_each_member's_sign": {"agree": 2, "disagree": 0}, "on_each_pair's_order": {"agree": 1, "disagree": 0}, "mean_difference": 1.1, "mean_absolute_difference_as_percent_of_the_mean_size": 2.2, "mean_absolute_difference_in_changes_between_members_as_percent_of_their_mean_size": 43.2}, "LDA against r²SCAN+rVV10": {"on_each_member's_sign": {"agree": 2, "disagree": 0}, "on_each_pair's_order": {"agree": 1, "disagree": 0}, "mean_difference": 3.85, "mean_absolute_difference_as_percent_of_the_mean_size": 7.8, "mean_absolute_difference_in_changes_between_members_as_percent_of_their_mean_size": 127.0}}}, {"quantity": "the polarisation that reverses across the cation planes, in μC/cm²", "methods_and_checks": ["DFT, from structures that the learned potential PET-MAD proposed. Each semilocal functional has its own relaxations, and any other method is a single point on those of r²SCAN+rVV10. A film is a bulk cell, strained from its own composition's stress-free polar phase. The nearest checks against measurements follow, for r²SCAN+rVV10. The polarisation by the tetragonal route, against spontaneous ones inferred from Y-doped HfO2 films: 12% off on 3 values (mark 20%). This met our marks. That polarisation, against √3 times the remanent one of (111) HfO2 films with Ce, Y or Zr: 2.1 times as large on 5 values (mark 20%); the changes are 46% off; 2 of 2 go the right way. This missed our marks. A remanent value counts only the part of a film that is polar and switches."], "members": [{"member": "Ce", "r²SCAN+rVV10": 70.9, "r²SCAN": 72.2, "PBEsol": 71.2, "LDA": 71.8}, {"member": "Ti", "r²SCAN+rVV10": 71.2, "r²SCAN": 76.9, "PBEsol": 69.8, "LDA": 67.3}], "agreement": {"margin": 0.3, "all methods": {"on_each_member's_sign": {"agree": 2, "disagree": 0}, "on_each_pair's_order": {"agree": 0, "disagree": 1}}, "r²SCAN against r²SCAN+rVV10": {"on_each_member's_sign": {"agree": 2, "disagree": 0}, "on_each_pair's_order": {"agree": 0, "disagree": 0, "too_close_to_tell": 1}, "mean_difference": 3.5, "mean_absolute_difference_as_percent_of_the_mean_size": 4.9, "mean_absolute_difference_in_changes_between_members_as_percent_of_their_mean_size": null}, "PBEsol against r²SCAN+rVV10": {"on_each_member's_sign": {"agree": 2, "disagree": 0}, "on_each_pair's_order": {"agree": 0, "disagree": 0, "too_close_to_tell": 1}, "mean_difference": -0.55, "mean_absolute_difference_as_percent_of_the_mean_size": 1.2, "mean_absolute_difference_in_changes_between_members_as_percent_of_their_mean_size": null}, "LDA against r²SCAN+rVV10": {"on_each_member's_sign": {"agree": 2, "disagree": 0}, "on_each_pair's_order": {"agree": 0, "disagree": 0, "too_close_to_tell": 1}, "mean_difference": -1.5, "mean_absolute_difference_as_percent_of_the_mean_size": 3.4, "mean_absolute_difference_in_changes_between_members_as_percent_of_their_mean_size": null}}}]}